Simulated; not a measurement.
{"material": "amorphous Si₂₁Sb₁₅Te₆₄", "nominal_atomic_percent": {"Sb": 15.0, "Si": 21.0, "Te": 64.0}, "how_its_cells_were_made": "A learned potential (a NEP) cooled 6 melts of about 100 atoms (starting temperature 1200 K) at 0.7 K/ps, under 0.3 GPa, and another, PET-MAD, annealed them. VASP, in r²SCAN+rVV10 without spin, then relaxed each glass's atoms and volume at 0 K. The melts were cooled under a load, which was chosen to bring six trial glasses near their measured densities. So fast a quench leaves more disorder than a real glass has, and the composition may really crystallise or unmix.", "cells": 6, "density": {"method": "The volume that VASP's r²SCAN+rVV10 gave after the learned potential's quench.", "known_error": "It was about 4% under the measured density in 32 chalcogenide glasses and films.", "g_per_cm3": 4.92}, "thermal_conductivity": {"method": "Calculated by the harmonic theory of Allen and Feldman, in r²SCAN+rVV10 without spin, by our plane-wave PAW DFT code. That relaxed each cell's atoms again at its volume, to 0.003 eV/Å, and found its force constants by perturbation theory, at 300 eV and Γ. They were interpolated to 4×4×4 wavevectors, with the long-ranged forces of the Born charges. A mode's diffusivity sums its couplings to the others by the heat flux, and we gave that sum's delta function a Gaussian's standard deviation of 0.29 to 0.31 meV, which is four spacings of the lower half of the modes. The modes have Bose–Einstein statistics, and the structure is frozen at every temperature. Anharmonicity, the long free paths of sound waves, any electrons' heat and a film's interfaces are left out.", "known_error": "It usually reads low, and it failed its check on changes. For about 35 chalcogenide glasses and films at room temperature, it gave a median of about 0.75 of the measured value, and 0.6 to 1.15 for eight in ten. Most bulk selenides read about 0.7, as did Ge₂Sb₂Te₅, the best-measured film, while one laboratory's films and two Te-rich glasses mostly read high. It followed the changes among bulk Ge–Ga–Se glasses, but among like tellurides it did worse than assuming none. Other temperatures are unchecked, and many such glasses soften or crystallise below 600 K.", "numerical_tests": "In tests on about ten chalcogenide cells, another k-point moved the value at 300 K by up to 4%, and the recommended 500 eV by about 1% at most. Leaving out the Born charges' forces lowered it by 2 to 6%. VASP's force constants, with our own sum, gave 7% more in one cell. Twice the atoms moved GeSe₂'s by −1 ± 3%.", "cautions": ["Some of these results are doubtful; see the notes after them."], "at_300_k_w_per_m_k": 0.119, "its_standard_error_over_the_cells": 0.002, "by_cell_at_300_k_w_per_m_k": {"1": 0.112, "2": 0.119, "3": 0.121, "4": 0.113, "5": 0.127, "6": 0.121}, "thermal_diffusivity_at_300_k_mm2_per_s": 0.109, "by_temperature_w_per_m_k": {"100 K": 0.111, "150 K": 0.115, "200 K": 0.117, "250 K": 0.118, "300 K": 0.119, "400 K": 0.12, "500 K": 0.12, "600 K": 0.12}, "notes_on_the_results": {"cautions": ["In cell 3, some interpolated modes away from Γ are imaginary, and are left out."]}}, "minimum_thermal_conductivity": {"method": "Cahill and Pohl's formula, for comparison, with the speeds of sound from Voigt's averages of VASP's r²SCAN+rVV10 elastic constants. For those a learned potential proposed how the ions follow a strain.", "known_error": "It reads high. For about 35 chalcogenides, the value at 300 K was a median 1.3 times the measured one, and 1.1 to 2.1 for eight in ten. Such cells' Young's moduli average about 14% under the measured ones, so the speeds are probably a little low.", "longitudinal_and_transverse_speeds_km_per_s": [2.19, 1.2], "at_300_k_w_per_m_k": 0.23, "at_high_temperature_w_per_m_k": 0.24}, "thermodynamics": {"method": "Our harmonic sums over the same r²SCAN+rVV10 modes of our DFT code, at constant volume.", "known_error": "They weren't checked against measurements. They leave out anharmonicity, expansion, the glass transition and the configurational entropy.", "heat_capacity_j_per_g_k": {"100 K": 0.171, "150 K": 0.196, "200 K": 0.21, "250 K": 0.218, "300 K": 0.223, "400 K": 0.228, "500 K": 0.231, "600 K": 0.232}, "vibrational_entropy_at_300_k_j_per_k_and_mole_of_atoms": 44.6, "zero_point_energy_mev_per_atom": 25.8}, "vibrations": {"method": "Our sums over the same harmonic r²SCAN+rVV10 modes and Allen–Feldman diffusivities of our DFT code, with the cells pooled. A participation ratio is 1 where all atoms share a mode's energy equally.", "known_error": "They weren't checked against measurements. In four cells of various glasses, VASP's wavenumbers agreed within about 5 cm⁻¹ (root mean square). So small a cell describes the lowest band poorly, and overstates a localised mode's participation ratio.", "columns": ["per cent of the modes", "their mean diffusivity in mm²/s", "per cent of the conductivity at 300 K", "their mean participation ratio at Γ", "per cent of the infrared intensity at Γ, by the Born charges of every cell"], "by_wavenumber_per_cm": {"0 to 50": [21.9, 0.262, 55.9, 0.39, 4.0], "50 to 100": [31.4, 0.115, 35.0, 0.37, 12.7], "100 to 150": [15.9, 0.036, 5.3, 0.17, 18.4], "150 to 200": [9.9, 0.013, 1.2, 0.09, 6.5], "200 to 250": [1.3, 0.002, 0.0, 0.05, 2.1], "250 to 300": [1.7, 0.01, 0.1, 0.04, 7.7], "300 to 350": [8.4, 0.018, 1.2, 0.06, 29.2], "350 to 400": [7.8, 0.019, 1.2, 0.06, 18.6], "400 to 450": [0.6, 0.0, 0.0, 0.03, 0.4], "450 to 500": [1.0, 0.0, 0.0, 0.03, 0.4], "500 to 550": [0.1, 0.0, 0.0, 0.02, 0.0]}}, "dielectric_response": {"method": "Perturbation theory in r²SCAN+rVV10 by our DFT code, on one shifted k-point, with the ions' part from the harmonic modes at Γ. One soft mode can dominate that part in a cell, so these are medians over every cell.", "known_error": "These weren't checked against measurements, and defect levels in a quenched cell's gap can inflate them. In 99 chalcogenide cells the electronic constant was a median 6% above that of a method in VASP, and the static one 9%. In cells 1, 3, 4, 5 and 6, the program warned that the k-points may be too few for this response.", "electronic_dielectric_constant": 11.4, "static_dielectric_constant": 20.6, "mean_born_charges_e": {"Sb": 2.72, "Si": 1.83, "Te": -1.22}}, "run_times": ["r²SCAN+rVV10 relaxation, perturbation theory with a field and Allen–Feldman sums in our DFT code, 6 runs (98 to 105 atoms): 1,064 to 3,357 s each on 16 vCPUs (AMD EPYC)."]}